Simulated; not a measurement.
{"formula": "SrMg2Si2", "space_group": "I4/mmm", "property": "relaxed structure and formation energy", "method": {"name": "r²SCAN", "program": "dft", "known_error": "On alloys and other crystals with few anions or none in our tests, it missed measured formation enthalpies by 0.05 eV per atom and volumes by 1.5% on average. Its competing phases and elements may have used one too. Put on one zero, their energies agreed within 0.13 meV per atom in nine of ten, but about one magnetic run in fifty ended in another state."}, "notes": ["A learned potential took the relaxation's first steps, and DFT finished it. No distortion of lower symmetry was looked for, except any that an order of spins or orbitals brings, so the crystal may be unstable against one.", "The hull is built from a list of measured and predicted phases of these elements, in the same method. Most of those were relaxed by a learned potential and then loosely by DFT, which in a few left the potential's cell as it was.", "The states at the Fermi level are averaged over about 0.1 eV.", "Our list of phases has no other structure of this formula, so none was compared."], "values": {"formation_energy_eV_per_atom": -0.382, "energy_above_hull_meV_per_atom": 0, "cohesive_energy_eV_per_atom": 3.29, "band_gap_eV": 0.0, "states_at_fermi_level_per_eV_per_atom": 0.22, "unenhanced_sommerfeld_coefficient_mJ_per_K2_per_mol_of_atoms": 0.52, "density_g_per_cm3": 2.83, "volume_Å3_per_atom": 22.55, "magnetic_order": "none", "dimensions_of_bonding": 3, "is_polar": false, "nearest_neighbours_Å": {"Si–Si": 2.44, "Mg–Si": 2.74, "Sr–Si": 3.41}, "neighbours": {"Sr": "8 Si at 3.41 Å and 8 Mg at 3.58 Å", "Mg": "4 Si at 2.74 Å, 4 Mg at 3.18 Å and 4 Sr at 3.58 Å", "Si": "1 Si at 2.44 Å, 4 Mg at 2.74 Å and 4 Sr at 3.41 Å"}, "lowest_mixture_of_other_formulas": [{"formula": "Sr2Mg3Si4", "space_group": "C2/m", "share_of_atoms": 0.5, "formation_energy_eV_per_atom": -0.392, "structure_is_by_analogy": true}, {"formula": "Sr5Mg18Si13", "space_group": "P-62m", "share_of_atoms": 0.4, "formation_energy_eV_per_atom": -0.333, "structure_is_by_analogy": true}, {"formula": "SrMgSi", "space_group": "P4/nmm", "share_of_atoms": 0.1, "formation_energy_eV_per_atom": -0.477, "structure_is_by_analogy": true}], "energy_above_that_mixture_meV_per_atom": -5}, "structure": {"cell": {"a": 4.496, "c": 11.154}, "sites": [["Sr", "2a", 0, 0, 0], ["Mg", "4d", 0, 0.5, 0.25], ["Si", "4e", 0, 0, 0.3905]], "relaxed_in": "r²SCAN", "before_relaxation": {"source": "a calculated one from the Open Quantum Materials Database", "space_group": "I4/mmm", "cell": {"a": 4.498, "c": 11.188}, "sites": [["Sr", "2a", 0, 0, 0], ["Mg", "4d", 0, 0.5, 0.25], ["Si", "4e", 0, 0, 0.3907]]}}, "notes_on_the_results": {"notes": ["The formation energy is relative to fcc Sr (ferromagnetic in r²SCAN, unlike the real metal; the moments lower it by about 8 meV per atom), hcp Mg and diamond Si.", "The relaxed crystal is itself among the listed phases, one built by analogy with a form of BaMg₂Si₂.", "No moments survive from a start with parallel spins.", "Its electrons could fill whole bands, but these overlap the next by at least 0.84 eV."]}, "run_times": {"relaxation_and_ground_state": ["The learned potential PET-MAD, first guess at the structure, which DFT may not use (5 atoms): 18 s on 4 vCPUs (AMD EPYC).", "r²SCAN single point, 4 runs (5 atoms): from 5 s (288 k-points, light settings) to 12 s (75 k-points, spin-polarised) on 4 vCPUs (AMD EPYC), summing to 36 s.", "r²SCAN relaxation (5 atoms, 400 k-points, 6 steps): 19 s on 4 vCPUs (AMD EPYC).", "r²SCAN single point with band energies (5 atoms, 400 k-points, bands at 184 k-points): 13 s on 4 vCPUs (AMD EPYC).", "Together these used 5.7 vCPU-minutes."]}}